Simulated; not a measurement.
{"fragment": "RuF", "formula": "RuF", "covered_by": "O*, 4 in the cell, or 3.9 a nm²", "face": "Ru(0001)", "about": "Part of a network of reactions for the thermal atomic layer deposition of Ru on itself. The slab was cut from the crystal at rev-vdW-DF2's lattice (a = 2.711, c = 4.276 Å), and is 6.4 Å thick, with its lowest 50% of atoms held. In rev-vdW-DF2's tests of this slab with Cl, CO and an adatom, a finer k-mesh than the energies' moved an energy of adsorption by up to 0.01 eV (0.5%), a wider cell (where the site was the same) by 0.01 eV (0.6%), and more held layers by 0.07 eV (3.3%), where the percentages are of those energies' mean size.", "method": "Plane-wave PAW DFT in our DFT code. rev-vdW-DF2 made the structures and vibrations, from starts that learned potentials proposed, and r²SCAN+rVV10, optB88-vdW and RPBE are single points on those structures. optB88-vdW is close kin to rev-vdW-DF2, so their agreement shows little. RPBE has no dispersion, so it binds large fragments too weakly, to the slab and to each other. A star marks what is adsorbed. Energies are electronic, with no zero-point energy unless they say so. PET-MAD ran with D3 dispersion. The slab is Ru64, with its lowest 32 atoms held, in a cell of 1.02 nm² by 22.5 Å, with a dipole correction. Its k-mesh is 2×2 shifted for structures and 3×3 shifted for energies, which are extrapolated from a Gaussian smearing of 0.2 eV. Each energy had a search for lower electronic states. rev-vdW-DF2's also tested for a magnet, and the other methods have spin only where it found one. In a bond or a structure the slab's atoms are marked (s) and the layer's (l), and z is from the slab's highest atom under the layer alone. Atoms count as bonded within 1.22 times the sum of their covalent radii plus 0.1 Å, and hollows of different stacking aren't told apart. Wavenumbers are with the slab held still, so by the reduced mass the stretch of a bond to one of its atoms is too low, by up to about half where that atom is much the lighter. The layer is held still too, so the stretch of a heavy atom's bond to one of its light atoms can be several times too low. The layer's copies are spectators, and whatever the equation names is added to them. Every structure has that same count, which stay whole on the slab but are arranged anew, and its energy is taken against the layer alone, as its own search arranged it, which needn't be the lowest way. What is added can squeeze the spectators into the rest of a small cell, which can cost more than on a wide face at this coverage. Only a metal atom that is added, bare or in a complex, may bond to spectators, and not if one of its ligands is their like. Any other bond to one counts as another species, and so as another step. Whether such a layer would form, or last at a process's temperature, isn't tested here.", "the_layer_alone_in_rev-vdW-DF2": {"copies_by_their_bonds": {"O to 3 Ru": 4}}, "known_errors": ["Against 9 binding energies of H, O and small molecules on Ru, Rh and Ir, derived from measurements, the mean absolute error was 0.33 eV (29% of the mean size) in rev-vdW-DF2, 0.49 (43%) in r²SCAN+rVV10, 0.33 (29%) in optB88-vdW and 0.29 (25%) in RPBE. In rev-vdW-DF2, all of them were too strong. RPBE's error is mostly that of NH₃ and two alkanes, which it binds too weakly or not at all. In rev-vdW-DF2, 7 differences between them of over 0.2 eV (0.61 on average) were 25% off, and 100% had the right sign. So rev-vdW-DF2 missed our pass mark (0.2 eV and 25%, with differences under 50% off and 85% right in sign). Trends between faces are barely tested. No measured case had a halogen, a precursor or a large ligand, or was on Mo or a compound.", "In all 26 whole reactions that were checked against tabulated enthalpies (of metal halides, carbonyls and RuO₄), all four methods put the way from the gaseous precursor to the film too far uphill, by a mean 1.6 to 1.9 eV a molecule (47% to 57% of the mean size). Their spread doesn't show this error, and how it's shared among the steps is unknown.", "That check is of clean faces. Among spectators only two values were checked, water's binding among O on Ru and CO's barrier to burning among O on Rh (with 0.44 of a layer, against the measured 0.5), and the mean absolute error was 0.18 eV (20% of the mean size) in rev-vdW-DF2, 0.33 (37%) in r²SCAN+rVV10, 0.18 (21%) in optB88-vdW and 0.27 (30%) in RPBE. These are too few for a pass.", "A lower arrangement may exist. A fragment that is no step's reactant has seldom had such a start.", "Of 161 random states and tops on covered faces, a search twice as long from another seed found one lower by over 0.1 eV for 29 (18%), by 1.12 eV at most, and only a higher one for 25. It found one for 1 of the 2 that had none.", "In 14 random cases with no spin in the narrower cells, VASP's r²SCAN+rVV10 gave the saddles' heights over their two ends within 0.008 eV of this program's on average (1.0% of their mean size), and 0.04 eV at worst."], "search": "The learned potential PET-MAD relaxed 56 starts, and then 32 changes to the lowest. Another learned potential relaxed the lowest again. DFT relaxed 5 of the proposed structures.", "reaction": "Ru(solid) + HF(g) → RuF* + 0.5 H2(g)", "its_energy_eV": {"covered": {"rev-vdW-DF2": 0.94, "r²SCAN+rVV10": 0.97, "optB88-vdW": 0.83, "RPBE": 0.96, "range": "0.14 eV, 15% of their mean size (0.14 eV without RPBE)", "signs": "agree"}, "clean": {"rev-vdW-DF2": 0.25, "r²SCAN+rVV10": 0.18, "optB88-vdW": 0.12, "RPBE": 0.26}}, "rise_from_the_clean_face_eV": {"rev-vdW-DF2": 0.69, "r²SCAN+rVV10": 0.79, "optB88-vdW": 0.71, "RPBE": 0.69, "range": "0.10 eV, 14% of their mean size (0.10 eV without RPBE)", "signs": "agree"}, "in_rev-vdW-DF2": {"bonded": "Ru to 3 Ru", "bonded_on_the_clean_face": "Ru to 3 Ru", "bonds_to_the_slab_Å": {"Ru1–Ru(s)": [2.39, 2.4, 2.41]}, "own_bonds_Å": {"Ru1–F2": 1.87}, "bader_charge_e": -0.14, "bader_charges_e": {"Ru1": 0.42, "F2": -0.56}, "work_function_eV": {"the_layer_alone": 5.46, "with_it": 6.11}, "wavenumbers_cm-1": "63 63 140 141 196 620", "to_the_nearest_spectators_Å": ["Ru1–O(l) 4.81", "Ru1–O(l) 5.37", "Ru1–O(l) 5.37"], "structure_Å": "Ru1 0.00 0.00 1.72; F2 0.01 0.00 3.59; Ru(s) -1.46 -0.81 -0.02; Ru(s) 1.44 -0.82 -0.02; Ru(s) -0.01 1.62 -0.03; O(l) -0.01 4.79 1.25; O(l) -2.61 -4.66 1.16; O(l) 2.60 -4.66 1.17"}, "run_times": ["a search for a fragment's layers with the learned potential PET-MAD (82 atoms): 707 s on 16 vCPUs (AMD EPYC).", "anneals by molecular dynamics, and relaxations with a learned potential, and not DFT (68 atoms): 100 s on one shared H100.", "relaxations with a learned potential, and not DFT, 2 runs (68 to 70 atoms): 1 s each on one shared H100.", "rev-vdW-DF2 relaxation of a slab in our DFT code, 9 runs (68 to 70 atoms): 27 to 276 s each on 16 vCPUs (AMD EPYC, Intel Xeon).", "rev-vdW-DF2 single point on a slab in our DFT code, with a search for lower electronic states, 3 runs (68 to 70 atoms): 15 to 281 s each on 16 vCPUs (AMD EPYC).", "a search for a fragment's poses with the learned potential PET-MAD (66 atoms): 97 s on 16 vCPUs (AMD EPYC).", "a search for a fragment's poses among spectators with the learned potential PET-MAD (70 atoms): 158 s on 16 vCPUs (Intel Xeon).", "r²SCAN+rVV10 single point on a slab in our DFT code, with a search for lower electronic states, 2 runs (68 to 70 atoms): 116 to 367 s each on 16 vCPUs (AMD EPYC, Intel Xeon).", "optB88-vdW single point on a slab in our DFT code, with a search for lower electronic states, 2 runs (68 to 70 atoms): 42 to 74 s each on 16 vCPUs (AMD EPYC).", "RPBE single point on a slab in our DFT code, with a search for lower electronic states, 2 runs (68 to 70 atoms): 25 to 48 s each on 16 vCPUs (AMD EPYC, Intel Xeon).", "rev-vdW-DF2 force constants of an adsorbate by finite differences in our DFT code (70 atoms): 170 s on 16 vCPUs (AMD EPYC)."]}